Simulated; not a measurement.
{"formula": "Zr4IrCu", "space_group": "I422", "property": "electric field gradients and quadrupole couplings", "method": {"name": "r²SCAN", "program": "dft", "known_error": "These runs use's own PAW data, which differ from the ground state's."}, "notes": ["The gradients are for atoms at rest. Vzz is the tensor's principal value of largest size. A coupling is the size of eQVzz/h, for the isotope's tabulated quadrupole moment Q (Stone, IAEA, INDC(NDS)-0833, 2021).", "Spin–orbit coupling is left out, which can move the gradients at and beside Ir. In our tests it moved some heavy elements' by next to nothing, and Bi's in Bi₂Se₃ by over half."], "caution": "Some of these results are doubtful; see the notes after them.", "structure": {"cell": {"a": 6.612, "c": 5.344}, "sites": [["Zr", "8j", 0.1629, 0.6629, 0.25], ["Ir", "2a", 0, 0, 0], ["Cu", "2b", 0, 0, 0.5]], "relaxed_in": "r²SCAN", "starting_structure": "a calculated one, made by putting other elements into a structure from the Materials Project or the Crystallography Open Database and relaxing it with the learned potential PET-OMat"}, "values": {"sites": {"Zr": {"Vzz_1e21_V_per_m2": -8.25, "asymmetry": 0.66, "isotope": "91Zr", "quadrupole_coupling_size_MHz": 35.1, "highest_NQR_line_MHz": 9.82}, "Ir": {"Vzz_1e21_V_per_m2": -9.59, "asymmetry": 0.0, "Vzz_axis": "along c (towards a neighbouring Cu)", "isotope": "191Ir", "quadrupole_coupling_size_MHz": 189, "highest_NQR_line_MHz": 94.6}, "Cu": {"Vzz_1e21_V_per_m2": -1.51, "asymmetry": 0.0, "isotope": "63Cu", "quadrupole_coupling_size_MHz": 8.04, "highest_NQR_line_MHz": 4.02}}}, "ground_state": {"method": "r²SCAN", "program": "dft", "energy_above_hull_meV_per_atom": 20, "magnetic_order": "none"}, "notes_on_the_results": {"notes": ["By Löwdin's projections in the DFT code, Ir's d orbitals hold 8.06 electrons, and dxy + dx²−y² − (dxz + dyz)/2 − dz² is +0.04, with z along the axis of Vzz. These counts move charge from anions to cations, so they compare only between sites with like neighbours, and to about 0.03 electron. A positive imbalance makes Vzz more positive, but uneven p orbitals, which aren't counted, often outweigh it.", "The gradient at Ir is less sure than the known error says.", "At Zr and Cu, a coarser mesh of k-points may change the gradient by up to a quarter, or by 0.04 × 10²¹ V/m² where it is small."]}, "run_times": {"this_property": ["r²SCAN single point with electric field gradients (6 atoms, 15×15×15 k-mesh): 33 s on 4 vCPUs (Intel Xeon).", "r²SCAN single point with electric field gradients on a coarser k-mesh as a check (6 atoms, 12×12×12 k-mesh): 75 s on 4 vCPUs (Intel Xeon).", "r²SCAN single point (6 atoms, 9×9×9 k-mesh): 22 s on 4 vCPUs (AMD EPYC).", "Together these used 8.7 vCPU-minutes."]}}